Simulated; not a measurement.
{"formula": "Mg4Pd3Zn", "space_group": "P4/mmm", "property": "plasma frequency and Fermi velocity", "method": {"name": "r²SCAN", "program": "The DFT code and BoltzTraP2 26.3.1", "known_error": "In our tests on 28 metals, its plasma frequencies missed the measured ones by 13% in the median and were mostly too high, most of all in the magnets Fe and FeSn, at 1.7 and 2.6 times the measured."}, "notes": ["BoltzTraP2 interpolated the bands from 6975 irreducible k-points. The sums over the Fermi surface are at 300 K, without spin–orbit coupling. The plasma frequency is Drude's, unscreened. All electrons are taken to have one mean free path λ, which isn't calculated. Correlations that make electrons heavier are left out."], "structure": {"cell": {"a": 3.153, "c": 12.935}, "sites": [["Mg", "2g", 0, 0, 0.1224], ["Mg", "2g", 0, 0, 0.3659], ["Pd", "1c", 0.5, 0.5, 0], ["Pd", "2h", 0.5, 0.5, 0.2454], ["Zn", "1d", 0.5, 0.5, 0.5]], "relaxed_in": "r²SCAN", "starting_structure": "a calculated one from the Alexandria database"}, "values": {"plasma_frequency_eV": 6.56, "rms_fermi_velocity_1e5_m_per_s": 9.24, "resistivity_times_mean_free_path_1e-16_ohm_m2": 11.1, "lowest_plasma_frequency_eV": 5.95, "highest_plasma_frequency_eV": 6.85, "resistivity_times_mean_free_path_along_best_axis_1e-16_ohm_m2": 9.81, "resistivity_times_mean_free_path_along_worst_axis_1e-16_ohm_m2": 15.1}, "ground_state": {"method": "r²SCAN", "program": "dft", "energy_above_hull_meV_per_atom": 21, "magnetic_order": "none"}, "notes_on_the_results": {"notes": ["The plasma frequency is 6.85 eV in the ab plane and 5.95 along c, with a root mean square of 6.56. On their own k-mesh, these sums have 0.31 states per eV and atom at the Fermi level.", "The resistivity times λ is 9.81 × 10⁻¹⁶ Ω m² in the ab plane and 15.1 along c, with a harmonic mean of 11.1."]}, "run_times": {"this_property": ["r²SCAN single point with band energies, 2 runs (8 atoms, 324 k-points): 11 s (bands at 77 k-points) and 14 s (bands at 180 k-points) on 4 vCPUs (AMD EPYC).", "r²SCAN single point with band energies, 14 runs (8 atoms, 324 k-points): from 8 s (bands at 320 k-points) to 21 s (bands at 1,395 k-points) on 16 vCPUs (AMD EPYC), summing to 3.1 min.", "BoltzTraP2, band interpolation and Boltzmann transport, 5 runs (8 atoms, 6 bands): from 12 s (77 irreducible k-points) to 80 s (2,541 irreducible k-points) on 4 vCPUs (AMD EPYC), summing to 2.5 min.", "BoltzTraP2, band interpolation and Boltzmann transport (8 atoms, 6 bands, 6,975 irreducible k-points): 3.4 min on 32 vCPUs (Intel Xeon).", "Together these used 2.8 vCPU-hours."]}}